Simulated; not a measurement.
{"formula": "Fe3N", "space_group": "C222_1", "property": "Bader charges", "method": {"name": "r²SCAN, with Bader's analysis of the density", "program": "our DFT code", "known_error": "In our tests on over 100 crystals, our DFT code's and VASP's mean charges of an element differed by 0.01 e in the median, and by about 0.3 e at most, in perchlorates, where our DFT code's match a calculation with all the electrons."}, "notes": ["A Bader charge is not an oxidation state: in a salt it's usually smaller, and in an alloy it also counts how the atoms share the space.", "Our own script averages the atoms' charges, and gives any maximum of the density on a bond between two like atoms of a non-metal or metalloid to those atoms.", "Electrons between the atoms, as in an electride, count as an atom's unless the density has a maximum there.", "The remaining notes are on the crystal's structure and ground state.", "r²SCAN can give a metal moments that are too large, or that the real one lacks, and can choose the wrong order."], "caution": "The crystal's structure or ground state is in some doubt; see the notes after the results.", "values": {"mean_charges_e": {"Fe": 0.5, "N": -1.49}, "mean_basin_volumes_Å3": {"Fe": 11.0, "N": 8.9}}, "structure": {"cell": {"a": 4.787, "b": 8.03, "c": 4.36}, "sites": [["Fe", "4a", 0.159, 0, 0], ["Fe", "8c", 0.1556, 0.3469, 0.0134], ["N", "4b", 0, 0.8215, 0.25]], "relaxed_in": "r²SCAN", "starting_structure": "a measured one from the Crystallography Open Database"}, "ground_state": {"method": "r²SCAN", "program": "our DFT code", "energy_above_hull_meV_per_atom": 76, "magnetic_order": "antiferromagnetic"}, "notes_on_the_results": {"notes": ["The remaining notes are on the crystal's structure and ground state.", "The crystal's relaxation began in space group P6_322 with 8 atoms in the primitive cell, and didn't keep that symmetry.", "Against the structure on which the magnetic orders were first compared, the lowest one's relaxation strains the crystal by up to 2.3% and shifts atoms by up to 0.10 Å."]}, "run_times": {"this_property": ["Our DFT code, r²SCAN single point with Bader charges (16 atoms, 540 k-points, spin-polarised): 85 s on 16 vCPUs (Intel Xeon)."]}}